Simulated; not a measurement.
{"fragment": "AlH(N(CH3)3)", "formula": "AlC3H10N", "face": "RhAl(110)", "about": "Part of a network of reactions for the thermal atomic layer deposition of RhAl on itself. The slab was cut from the crystal at rev-vdW-DF2's lattice (a = 2.990 Å), and is 6.4 Å thick, with its lowest 50% of atoms held and Al and Rh outermost. In rev-vdW-DF2 it had the lowest surface energy of 8 endings of 5 low-index faces that aren't polar, each in its smallest cell, at chemical potentials midway between those of the film's equilibria with its two neighbouring solids. In rev-vdW-DF2's tests of this slab with Cl, CO and an adatom, a finer k-mesh than the energies' moved an energy of adsorption by up to 0.04 eV (2.3%), a wider cell (where the site was the same) by 0.009 eV (0.5%), and more held layers by 0.06 eV (3.7%), where the percentages are of those energies' mean size.", "method": "Plane-wave PAW DFT. rev-vdW-DF2 made the structures and vibrations, from starts that learned potentials proposed, and r²SCAN+rVV10, optB88-vdW and RPBE are single points on those structures. optB88-vdW is close kin to rev-vdW-DF2, so their agreement shows little, and RPBE has no dispersion, so it binds large fragments too weakly. A star marks what is adsorbed. Each fragment is alone in its cell on a clean face, where a film that grows is crowded and rough. Energies are electronic, with no zero-point energy unless they say so. The slab is Al32Rh32, with its lowest 32 atoms held, in a cell of 1.01 nm² by 25 Å, with a dipole correction. Its k-mesh is 2×2 shifted for structures and 3×3 for energies, which are extrapolated from a Gaussian smearing of 0.2 eV. Each energy had a search for lower electronic states. rev-vdW-DF2's also tested for a magnet, and the other methods have spin only where it found one. Free molecules and solids were relaxed in rev-vdW-DF2 too, in cells and meshes of their own, and each method has one cutoff for them and the slab. Atoms count as bonded within 1.22 times the sum of their covalent radii plus 0.1 Å, and hollows of different stacking aren't told apart. Wavenumbers are with the slab held still, so by the reduced mass the stretch of a bond to one of its atoms is too low, by up to about half where that atom is much the lighter.", "search": "The learned potential PET-MAD relaxed 112 starts, which were made by docking it at random sites. It then tried 96 changes to the lowest. Another learned potential relaxed 144 more starts. DFT relaxed 5 of the proposed structures.", "known_errors": ["Against 9 binding energies of H, O and small molecules on Ru, Rh and Ir, derived from measurements, the mean absolute error was 0.33 eV (29% of the mean size) in rev-vdW-DF2, 0.49 (43%) in r²SCAN+rVV10, 0.33 (29%) in optB88-vdW and 0.29 (25%) in RPBE. In rev-vdW-DF2, all of them were too strong. RPBE's error is mostly that of NH₃ and two alkanes, which it binds too weakly or not at all. In rev-vdW-DF2, 7 differences between them of over 0.2 eV (0.61 on average) were 25% off, and 100% had the right sign. So rev-vdW-DF2 missed our pass mark (0.2 eV and 25%, with differences under 50% off and 85% right in sign). Trends between faces are barely tested. No measured case had a halogen, a precursor or a large ligand, or was on Mo or a compound.", "In all 26 whole reactions that were checked against tabulated enthalpies (of metal halides, carbonyls and RuO₄), all four methods put the way from the gaseous precursor to the film too far uphill, by a mean 1.6 to 1.9 eV a molecule (47% to 57% of the mean size). Their spread doesn't show this error, and how it's shared among the steps is unknown.", "A random 75 early fragments were searched again, about three times as hard and from another seed. In rev-vdW-DF2 that found a state over 0.1 eV lower (3% of a mean formation energy) in 6 of them, by at most 0.8 eV. The larger ones among them had had about 50 to 65 starts on PET-MAD, where later ones have 112."], "first_starts_that_became_something_else_on_PET-MAD": {"Al(N(CH3)3)* + H*": 17}, "formation_energy_eV": {"reaction": "Al(solid) + 3 CH4(g) + NH3(g) → AlH(N(CH3)3)* + 2.5 H2(g)", "rev-vdW-DF2": 0.28, "r²SCAN+rVV10": 0.27, "optB88-vdW": 0.23, "RPBE": 1.76, "range": "1.53 eV, 241% of their mean size (0.05 eV without RPBE)", "signs": "agree"}, "in_rev-vdW-DF2": {"bonded": "Al to 2 Al and 2 Rh; H to 1 Rh", "bonds_to_the_slab_Å": {"Al1–Rh(s)": [2.31, 2.39], "Al1–Al(s)": [2.8, 2.92], "H15–Rh(s)": [1.68]}, "own_bonds_Å": {"Al1–N6": 2.02, "C2–N6": 1.49, "N6–C7": 1.49, "N6–C11": 1.49, "Al1–H15": 1.95}, "bader_charge_e": 1.25, "bader_charges_e": {"Al1": 1.67, "C2": 0.28, "N6": -1.16, "C7": 0.27, "C11": 0.27}, "work_function_eV": {"clean": 5.05, "with_it": 2.7}, "d_band_centre_of_the_bonded_atoms_when_clean_eV": -1.61, "largest_move_of_a_slab_atom_Å": 0.18, "wavenumbers_cm-1": "41 46 56 115 142 175 217 236 276 285 290 325 401 404 412 529 651 789 969 980 1037 1081 1083 1220 1224 1226 1393 1396 1424 1430 1433 1435 1451 1457 1461 1627 2921 2928 2932 3002 3008 3013 3034 3038 3041", "structure_Å": "Al1 0.00 0.00 1.72; C2 0.29 -0.72 4.47; H3 1.36 -0.56 4.30; H4 0.02 -1.74 4.16; H5 0.06 -0.59 5.54; N6 -0.49 0.26 3.67; C7 -0.13 1.65 4.05; H8 -0.71 2.36 3.44; H9 0.94 1.82 3.86; H10 -0.36 1.81 5.12; C11 -1.95 0.05 3.86; H12 -2.22 0.23 4.91; H13 -2.21 -0.98 3.58; H14 -2.51 0.74 3.21; H15 -0.96 -1.69 1.63; Al(s) -1.77 1.16 -0.11; Al(s) 1.85 -1.39 -0.06; Rh(s) 0.89 1.08 -0.12; Rh(s) -0.87 -1.40 -0.02"}, "run_times": ["a search for a fragment's poses with the learned potential PET-MAD (79 atoms): 452 s on 16 vCPUs (AMD EPYC).", "relaxations with a learned potential, and not DFT (79 atoms): 12 s on one shared H100.", "rev-vdW-DF2 relaxation of a slab, 6 runs (64 to 79 atoms): 21 to 390 s each on 16 vCPUs (AMD EPYC, Intel Xeon).", "rev-vdW-DF2 single point on a slab, with a search for lower electronic states, 3 runs (64 to 79 atoms): 12 to 184 s each on 16 vCPUs (AMD EPYC).", "r²SCAN+rVV10 single point on a slab, with a search for lower electronic states, 2 runs (64 to 79 atoms): 72 to 201 s each on 16 vCPUs (AMD EPYC, Intel Xeon).", "optB88-vdW single point on a slab, with a search for lower electronic states, 2 runs (64 to 79 atoms): 21 to 26 s each on 16 vCPUs (AMD EPYC).", "RPBE single point on a slab, with a search for lower electronic states, 2 runs (64 to 79 atoms): 18 to 20 s each on 16 vCPUs (AMD EPYC).", "rev-vdW-DF2 force constants of an adsorbate by finite differences in the DFT code, 3 runs (79 atoms): 263 to 806 s each on 16 vCPUs (AMD EPYC, Intel Xeon)."]}